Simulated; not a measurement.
{"series": "Core levels of the products of the adsorption of H2S and the thiols, RSH, on bare W(110)", "what_changes": "the group R", "about": "These values are gathered from the members' own records, and the series may have further members that aren't given here. A pair of members is compared in the methods that have both. The methods disagree on it if two put it in opposite orders, each by more than any stated margin, and it's otherwise too close to tell if one is within that margin. Signs are counted likewise. A percentage is null where the mean size is within the margin. Agreement between methods doesn't show that they're right.", "quantities": [{"quantity": "S 2p3/2 binding energy from the Fermi level, in eV", "methods_and_checks": ["Plane-wave PAW DFT in VASP 6.6.1, as the difference of total energies with and without a core hole, corrected on a surface for the hole's periodic images. Each functional takes the same structure, which r²SCAN+rVV10 in our DFT code relaxed, mostly from a learned potential's proposal. Each element's binding energies are tied to one measured line, so the functionals' agreement on their size shows little, and it's their changes between members that test them. The runs have a frozen core, and on our test molecules r²SCAN's 2p shifts of Al, Si, P and S were on average 6 to 7% larger than all-electron PySCF's, by up to 0.6 eV, and some metals' were off by as large a share or more. A small shift whose initial- and final-state parts nearly cancel can be off by a larger one. A member with unlike atoms of an element gives the sort that its note names. Unless the quantity names an element, that atom can be of another element from one member to the next, as the one that binds comes first. Outside metals each face has its own zero, its vacuum level, so a change of binding energy between faces includes that of their potentials, and spectra wouldn't show it as it stands. Members can differ in their site and coverage, and their own records have the known errors."], "members": [{"member": "H2S", "note": "2p3/2 of S, bonded to 4 W of the surface; its sort is unchecked against measurements", "r²SCAN": 161.85, "RPBE": 161.94, "PBEsol": 162.02}, {"member": "MeSH", "note": "2p3/2 of S in CH3S, bonded to C, and to 3 W of the surface; its sort is unchecked against measurements", "r²SCAN": 163.04, "RPBE": 163.07, "PBEsol": 163.13}, {"member": "BuSH", "note": "2p3/2 of S in C4H9S, bonded to C, and to 3 W of the surface; its sort is unchecked against measurements", "r²SCAN": 162.96, "RPBE": 162.99, "PBEsol": 163.05}, {"member": "HexSH", "note": "2p3/2 of S in C6H13S, bonded to C, and to 3 W of the surface; its sort is unchecked against measurements", "r²SCAN": 162.92, "RPBE": 162.95, "PBEsol": 163.02}, {"member": "PhSH", "note": "2p3/2 of S in C6H5S, bonded to C, and to 3 W of the surface; its sort is unchecked against measurements", "r²SCAN": 163.03, "RPBE": 163.07, "PBEsol": 163.12}], "agreement": {"margin": 0.1, "all methods": {"on_each_member's_sign": {"agree": 5, "disagree": 0}, "on_each_pair's_order": {"agree": 5, "disagree": 0, "too_close_to_tell": 5}}, "RPBE against r²SCAN": {"on_each_member's_sign": {"agree": 5, "disagree": 0}, "on_each_pair's_order": {"agree": 6, "disagree": 0, "too_close_to_tell": 4}, "mean_difference": 0.044, "mean_absolute_difference_as_percent_of_the_mean_size": 0.0, "mean_absolute_difference_in_changes_between_members_as_percent_of_their_mean_size": 5.2}, "PBEsol against r²SCAN": {"on_each_member's_sign": {"agree": 5, "disagree": 0}, "on_each_pair's_order": {"agree": 5, "disagree": 0, "too_close_to_tell": 5}, "mean_difference": 0.108, "mean_absolute_difference_as_percent_of_the_mean_size": 0.1, "mean_absolute_difference_in_changes_between_members_as_percent_of_their_mean_size": 6.8}}}, {"quantity": "shift of the named atom's line from the free molecule's, in eV", "methods_and_checks": ["Plane-wave PAW DFT in VASP 6.6.1, as the difference of total energies with and without a core hole, corrected on a surface for the hole's periodic images. Each functional takes the same structure, which r²SCAN+rVV10 in our DFT code relaxed, mostly from a learned potential's proposal. Each element's binding energies are tied to one measured line, so the functionals' agreement on their size shows little, and it's their changes between members that test them. The runs have a frozen core, and on our test molecules r²SCAN's 2p shifts of Al, Si, P and S were on average 6 to 7% larger than all-electron PySCF's, by up to 0.6 eV, and some metals' were off by as large a share or more. A small shift whose initial- and final-state parts nearly cancel can be off by a larger one. A member with unlike atoms of an element gives the sort that its note names. Unless the quantity names an element, that atom can be of another element from one member to the next, as the one that binds comes first. Outside metals each face has its own zero, its vacuum level, so a change of binding energy between faces includes that of their potentials, and spectra wouldn't show it as it stands. Members can differ in their site and coverage, and their own records have the known errors."], "members": [{"member": "H2S", "note": "2p3/2 of S, bonded to 4 W of the surface; counted from free H2S's S bonded to 2 H; its sort is unchecked against measurements", "r²SCAN": -3.43, "RPBE": -3.58, "PBEsol": -3.26}, {"member": "MeSH", "note": "2p3/2 of S in CH3S, bonded to C, and to 3 W of the surface; counted from free MeSH's S bonded to H and C; its sort is unchecked against measurements", "r²SCAN": -1.5, "RPBE": -1.7, "PBEsol": -1.46}, {"member": "BuSH", "note": "2p3/2 of S in C4H9S, bonded to C, and to 3 W of the surface; counted from free BuSH's S bonded to H and C; its sort is unchecked against measurements", "r²SCAN": -1.17, "RPBE": -1.34, "PBEsol": -1.12}, {"member": "PhSH", "note": "2p3/2 of S in C6H5S, bonded to C, and to 3 W of the surface; counted from free PhSH's S bonded to H and C; its sort is unchecked against measurements", "r²SCAN": -1.46, "RPBE": -1.6, "PBEsol": -1.4}], "agreement": {"margin": 0.1, "all methods": {"on_each_member's_sign": {"agree": 4, "disagree": 0}, "on_each_pair's_order": {"agree": 5, "disagree": 0, "too_close_to_tell": 1}}, "RPBE against r²SCAN": {"on_each_member's_sign": {"agree": 4, "disagree": 0}, "on_each_pair's_order": {"agree": 5, "disagree": 0, "too_close_to_tell": 1}, "mean_difference": -0.165, "mean_absolute_difference_as_percent_of_the_mean_size": 8.7, "mean_absolute_difference_in_changes_between_members_as_percent_of_their_mean_size": 2.9}, "PBEsol against r²SCAN": {"on_each_member's_sign": {"agree": 4, "disagree": 0}, "on_each_pair's_order": {"agree": 5, "disagree": 0, "too_close_to_tell": 1}, "mean_difference": 0.08, "mean_absolute_difference_as_percent_of_the_mean_size": 4.2, "mean_absolute_difference_in_changes_between_members_as_percent_of_their_mean_size": 5.9}}}, {"quantity": "shift from the substrate's own line, of a surface atom that the species has changed, in eV", "methods_and_checks": ["Plane-wave PAW DFT in VASP 6.6.1, as the difference of total energies with and without a core hole, corrected on a surface for the hole's periodic images. Each functional takes the same structure, which r²SCAN+rVV10 in our DFT code relaxed, mostly from a learned potential's proposal. Each element's binding energies are tied to one measured line, so the functionals' agreement on their size shows little, and it's their changes between members that test them. The runs have a frozen core, and on our test molecules r²SCAN's 2p shifts of Al, Si, P and S were on average 6 to 7% larger than all-electron PySCF's, by up to 0.6 eV, and some metals' were off by as large a share or more. A small shift whose initial- and final-state parts nearly cancel can be off by a larger one. A member with unlike atoms of an element gives the sort that its note names. Unless the quantity names an element, that atom can be of another element from one member to the next, as the one that binds comes first. Outside metals each face has its own zero, its vacuum level, so a change of binding energy between faces includes that of their potentials, and spectra wouldn't show it as it stands. Members can differ in their site and coverage, and their own records have the known errors."], "members": [{"member": "H2S", "note": "4f7/2 of surface W bonded to 10 W, and to S of the species; its sort is unchecked against measurements", "r²SCAN": -0.1, "RPBE": -0.12, "PBEsol": -0.12}, {"member": "MeSH", "note": "4f7/2 of surface W bonded to 10 W, and to S of the species; its sort is unchecked against measurements", "r²SCAN": -0.21, "RPBE": -0.21, "PBEsol": -0.2}, {"member": "BuSH", "note": "4f7/2 of surface W bonded to H and 10 W, and to S of the species; its sort is unchecked against measurements", "r²SCAN": -0.12, "RPBE": -0.13, "PBEsol": -0.13}, {"member": "HexSH", "note": "4f7/2 of surface W bonded to 10 W, and to S of the species; its sort is unchecked against measurements", "r²SCAN": -0.23, "RPBE": -0.22, "PBEsol": -0.21}, {"member": "PhSH", "note": "4f7/2 of surface W bonded to 10 W, and to C and S of the species; its sort is unchecked against measurements", "r²SCAN": 0.09, "RPBE": 0.08, "PBEsol": 0.07}], "agreement": {"margin": 0.1, "all methods": {"on_each_member's_sign": {"agree": 3, "disagree": 0, "too_close_to_tell": 2}, "on_each_pair's_order": {"agree": 4, "disagree": 0, "too_close_to_tell": 6}}, "RPBE against r²SCAN": {"on_each_member's_sign": {"agree": 3, "disagree": 0, "too_close_to_tell": 2}, "on_each_pair's_order": {"agree": 4, "disagree": 0, "too_close_to_tell": 6}, "mean_difference": -0.006, "mean_absolute_difference_as_percent_of_the_mean_size": 6.7, "mean_absolute_difference_in_changes_between_members_as_percent_of_their_mean_size": 9.3}, "PBEsol against r²SCAN": {"on_each_member's_sign": {"agree": 3, "disagree": 0, "too_close_to_tell": 2}, "on_each_pair's_order": {"agree": 4, "disagree": 0, "too_close_to_tell": 6}, "mean_difference": -0.004, "mean_absolute_difference_as_percent_of_the_mean_size": 10.7, "mean_absolute_difference_in_changes_between_members_as_percent_of_their_mean_size": 14.7}}}, {"quantity": "C 1s binding energy from the Fermi level, in eV", "methods_and_checks": ["Plane-wave PAW DFT in VASP 6.6.1, as the difference of total energies with and without a core hole, corrected on a surface for the hole's periodic images. Each functional takes the same structure, which r²SCAN+rVV10 in our DFT code relaxed, mostly from a learned potential's proposal. Each element's binding energies are tied to one measured line, so the functionals' agreement on their size shows little, and it's their changes between members that test them. The runs have a frozen core, and on our test molecules r²SCAN's 2p shifts of Al, Si, P and S were on average 6 to 7% larger than all-electron PySCF's, by up to 0.6 eV, and some metals' were off by as large a share or more. A small shift whose initial- and final-state parts nearly cancel can be off by a larger one. A member with unlike atoms of an element gives the sort that its note names. Unless the quantity names an element, that atom can be of another element from one member to the next, as the one that binds comes first. Outside metals each face has its own zero, its vacuum level, so a change of binding energy between faces includes that of their potentials, and spectra wouldn't show it as it stands. Members can differ in their site and coverage, and their own records have the known errors."], "members": [{"member": "MeSH", "note": "1s of C in CH3S, bonded to 3 H and S; its sort is unchecked against measurements", "r²SCAN": 284.84, "RPBE": 284.85, "PBEsol": 284.85}, {"member": "BuSH", "note": "1s of C in C4H9S, bonded to 2 H, C and S; its sort is unchecked against measurements", "r²SCAN": 284.93, "RPBE": 284.92, "PBEsol": 284.96}, {"member": "HexSH", "note": "1s of C in C6H13S, bonded to 2 H, C and S; its sort is unchecked against measurements", "r²SCAN": 284.87, "RPBE": 284.86, "PBEsol": 284.92}, {"member": "PhSH", "note": "1s of C in C6H5S, bonded to H and 2 C, and to 2 W of the surface; its sort is unchecked against measurements", "r²SCAN": 284.62, "RPBE": 284.65, "PBEsol": 284.76}], "agreement": {"margin": 0.1, "all methods": {"on_each_member's_sign": {"agree": 4, "disagree": 0}, "on_each_pair's_order": {"agree": 2, "disagree": 0, "too_close_to_tell": 4}}, "RPBE against r²SCAN": {"on_each_member's_sign": {"agree": 4, "disagree": 0}, "on_each_pair's_order": {"agree": 3, "disagree": 0, "too_close_to_tell": 3}, "mean_difference": 0.005, "mean_absolute_difference_as_percent_of_the_mean_size": 0.0, "mean_absolute_difference_in_changes_between_members_as_percent_of_their_mean_size": 14.6}, "PBEsol against r²SCAN": {"on_each_member's_sign": {"agree": 4, "disagree": 0}, "on_each_pair's_order": {"agree": 2, "disagree": 0, "too_close_to_tell": 4}, "mean_difference": 0.0575, "mean_absolute_difference_as_percent_of_the_mean_size": 0.0, "mean_absolute_difference_in_changes_between_members_as_percent_of_their_mean_size": 42.7}}}]}